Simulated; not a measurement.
{"formula": "CaYMo2O8", "space_group": "I-4", "property": "magnetic ordering temperature, exchange couplings and magnons", "method": {"name": "r²SCAN+U (U = 2.7 eV on Mo) fit to collinear orders' energies, with a classical Monte Carlo", "program": "The DFT code and UppASD 6.0.2", "known_error": "On oxides and fluorides with a U it was mostly too low, and came within a quarter of the measured ordering temperature for 7 of 9 in our first test but only 1 of 11 in a second, where it gave 0.1 to 2 times the measured one, and it was far too high for a ferromagnetic iodide."}, "notes": ["These values belong to the calculated collinear order, which may well not be the real one, and another order would have others.", "The couplings are from the energies of collinear orders, with the relaxed crystal held. 6 runs were made, in cells of up to 24 atoms. The k-meshes have 36 to 40 points.", "They are fitted to E = −Σ J e·e over pairs of unit vectors, so a positive J favours parallel spins. There are 3 couplings, out to 7.3 Å, which take in those of longer bonds. They have as many terms as there are energies, so nothing tests the fit.", "The model leaves out anisotropy, which can hold a collinear order against a small gain.", "The Curie–Weiss temperature is much rougher than an ordering temperature, and can have the wrong sign where couplings compete.", "A coupling's neighbours are the number of such pairs that an atom of its first site has, on average.", "With the same couplings, quantum spins S would have mean-field and Curie–Weiss temperatures (S + 1)/S times as large as these classical ones.", "With a U the couplings and magnons may still be too strong. Classical spins order too low, which can hide that in the temperature.", "An element's sites are numbered as they come in the structure.", "The remaining notes are on the crystal's structure and ground state.", "The gap in r²SCAN+U may be too narrow, but a U on Mo or W can also open a gap in a crystal that is really a metal.", "r²SCAN+U can choose the wrong magnetic order, or give one to a crystal that really has none.", "A U can give moments to a compound with one d electron that really has none, as it does the metal SrVO₃, and VO₂, whose ions really pair."], "caution": "Some of these results are doubtful; see the notes after them.", "structure": {"cell": {"a": 5.195, "c": 11.231}, "sites": [["Ca", "2a", 0, 0, 0], ["Y", "2c", 0, 0.5, 0.25], ["Mo", "2b", 0, 0, 0.5], ["Mo", "2d", 0, 0.5, 0.75], ["O", "8g", 0.1589, 0.2414, 0.4148], ["O", "8g", 0.1729, 0.7568, 0.8311]], "relaxed_in": "r²SCAN+U (U = 2.7 eV on Mo)", "starting_structure": "a calculated one from the Alexandria database"}, "values": {"neel_temperature_K": 3.3, "mean_field_temperature_K": 7.0, "curie_weiss_temperature_K": -4.3, "model_keeps_the_order": false, "magnon_bandwidth_meV": null, "mean_spins_with_what_they_induce_μB": {"Mo2": 1.0}, "chief_couplings": [{"pair": "Mo2–Mo2", "distance_Å": 5.19, "neighbours": 4, "spins": "half opposed", "J_meV": 0.09}, {"pair": "Mo2–Mo2", "distance_Å": 6.71, "neighbours": 8, "spins": "half opposed", "J_meV": 0.04}, {"pair": "Mo2–Mo2", "distance_Å": 7.35, "neighbours": 4, "spins": "opposed", "J_meV": -0.45}]}, "ground_state": {"method": "r²SCAN+U", "program": "dft", "energy_above_hull_meV_per_atom": 28, "magnetic_order": "antiferromagnetic"}, "notes_on_the_results": {"notes": ["All of one atom's couplings add up to: Mo2 +1.81 meV. In such a sum each counts as positive where it favours this order. In the model, parallel spins lie 1.5 meV per spin above this order, with the structure held.", "Cooled in UppASD, the model ends in a spiral or canted state, under 0.01 meV per spin below this order. That gain is 0.4% of the cooled state's energy. In that state the Mo2–Mo2 pairs at 6.71 Å that are opposed in this order have a mean cosine of −0.09, and the Mo2–Mo2 pairs at 6.71 Å that are parallel in this order have a mean cosine of +0.17.", "In a classical Monte Carlo (UppASD) the cooled state orders at 3.3 K, against 7.0 K in mean field. That state isn't the collinear order that was calculated, but is nearly level with it and has no net moment either, so its temperatures are taken for the crystal's. In one direction its order has next to no stiffness, since its layers or chains are hardly coupled or since couplings cancel, and a lone layer or chain of such spins never quite orders. So the Monte Carlo's figure is only an estimate: the temperature at which the order spreads across the finite sample that was simulated, or across one of its layers. Whether and where the real crystal orders would depend on its anisotropy and on quantum fluctuations, which are left out."]}, "run_times": {"this_property": ["r²SCAN+U single point, 4 runs (24 atoms, spin-polarised): from 16 s (36 k-points) to 25 s (40 k-points) on 16 vCPUs (AMD EPYC), summing to 82 s.", "r²SCAN+U single point, 2 runs (24 atoms, 36 k-points, spin-polarised): 37 to 39 s each on 4 vCPUs (AMD EPYC).", "UppASD, classical Heisenberg Monte Carlo temperature scan with the model's ground state and spin waves (2 spins and 16 couplings per cell, supercells of some thousands of spins): 70 s on 16 vCPUs (AMD EPYC).", "Together these used 46 vCPU-minutes."]}}